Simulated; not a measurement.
{"formula": "La2Au3Al", "space_group": "Fmmm", "property": "electric field gradients and quadrupole couplings", "method": {"name": "r²SCAN", "program": "dft", "known_error": "These runs use's own PAW data, which differ from the ground state's."}, "notes": ["The gradients are for atoms at rest. Vzz is the tensor's principal value of largest size. A coupling is the size of eQVzz/h, for the isotope's tabulated quadrupole moment Q (Stone, IAEA, INDC(NDS)-0833, 2021). A site's number counts its element's sites in the structure's order.", "Spin–orbit coupling is left out, which can move the gradients at and beside Au. In our tests it moved some heavy elements' by next to nothing, and Bi's in Bi₂Se₃ by over half."], "caution": "Some of these results are doubtful; see the notes after them.", "structure": {"cell": {"a": 7.652, "b": 9.327, "c": 16.239}, "sites": [["La", "8f", 0.25, 0.25, 0.25], ["La", "8g", 0.2376, 0, 0], ["Au", "8i", 0, 0, 0.1751], ["Au", "16m", 0, 0.2359, 0.4135], ["Al", "8i", 0, 0, 0.3342]], "relaxed_in": "r²SCAN", "starting_structure": "a calculated one from the Alexandria database"}, "values": {"sites": {"La1": {"Vzz_1e21_V_per_m2": -0.91, "asymmetry": 0.55, "isotope": "139La", "quadrupole_coupling_size_MHz": 4.53, "highest_NQR_line_MHz": 0.94}, "La2": {"Vzz_1e21_V_per_m2": 2.58, "asymmetry": 0.54, "isotope": "139La", "quadrupole_coupling_size_MHz": 12.9, "highest_NQR_line_MHz": 2.68}, "Au1": {"Vzz_1e21_V_per_m2": 32.0, "asymmetry": 0.51, "Vzz_axis": "along a", "isotope": "197Au", "quadrupole_coupling_size_MHz": 423, "highest_NQR_line_MHz": 220}, "Au2": {"Vzz_1e21_V_per_m2": 41.9, "asymmetry": 0.36, "Vzz_axis": "along a", "isotope": "197Au", "quadrupole_coupling_size_MHz": 554, "highest_NQR_line_MHz": 283}, "Al": {"Vzz_1e21_V_per_m2": 4.13, "asymmetry": 0.1, "isotope": "27Al", "quadrupole_coupling_size_MHz": 14.6, "highest_NQR_line_MHz": 4.38}}}, "ground_state": {"method": "r²SCAN", "program": "dft", "energy_above_hull_meV_per_atom": 31, "magnetic_order": "none"}, "notes_on_the_results": {"notes": ["By Löwdin's projections in the DFT code, Au1's d orbitals hold 9.59 electrons, and dxy + dx²−y² − (dxz + dyz)/2 − dz² is −0.02, with z along the axis of Vzz; Au2's d orbitals hold 9.61 electrons, and dxy + dx²−y² − (dxz + dyz)/2 − dz² is −0.04, with z along the axis of Vzz. These counts move charge from anions to cations, so they compare only between sites with like neighbours, and to about 0.03 electron. A positive imbalance makes Vzz more positive, but uneven p orbitals, which aren't counted, often outweigh it.", "The gradient at Au1 and Au2 is less sure than the known error says. Those of linear gold(I) were 11 to 38% too small, and those of square-planar gold(III) up to 1.9 mm/s off, most of all where the measured one is near zero.", "At La1, La2 and Al, a coarser mesh of k-points may change the gradient by up to a quarter, or by 0.04 × 10²¹ V/m² where it is small.", "The remaining notes are on the crystal's structure and ground state.", "Another structure of this formula, one from OQMD in space group Pmm2, lies 23 meV per atom below the crystal."]}, "run_times": {"this_property": ["r²SCAN single point with electric field gradients (12 atoms, 720 k-points): 2.1 min on 4 vCPUs (Intel Xeon).", "r²SCAN single point with electric field gradients on a coarser k-mesh as a check (12 atoms, 297 k-points): 58 s on 4 vCPUs (Intel Xeon).", "r²SCAN single point (12 atoms, 297 k-points): 68 s on 4 vCPUs (Intel Xeon).", "Together these used 17 vCPU-minutes."]}}